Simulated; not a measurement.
{"formula": "KFePuS3", "space_group": "P2_1/m", "property": "orbital make-up of the electronic states", "method": {"name": "r²SCAN+rVV10, with Löwdin's projections of the states", "program": "our DFT code", "known_error": "In our tests on 61 crystals, our DFT code and VASP agreed within 0.05 eV on a centre and 1 point on a share nine times in ten, but another choice of orbitals often changes a share by 10 to 60% of itself, and typically moves a centre by 0.1 eV, or by 0.3 for an early metal's d and 0.7 for a metal's p."}, "notes": ["Our DFT code projects the states on free atoms' orbitals, made orthogonal by Löwdin's method, and our own script averages over energy, so counts and shares are approximate.", "A shell's centre is the mean energy of the middle 80% of its filled states, over all its element's atoms, and its marks are the means around their 10% and 90% points. Its count includes its share of the bonds, so a formally empty shell has one too.", "Energies are from the valence-band top, and states are counted down to −12 eV, or −17 for K 3p, Pu 6d and S 3p. A shell may have gaps between its marks, so its centre is a mean and needn't be a level. Weight in a distant band can pull a mark far out, and the centre too.", "In reality the 5f states of Pu are much changed by spin–orbit coupling and by correlation, which are left out, so their figures are only a rough guide.", "The shares of the highest filled and the lowest empty state are means over any states that are degenerate with them. Those within 0.3 eV can differ, since a flatter band nearby can outweigh that state.", "The rest of the states lies in shells that aren't named, such as most elements' outer s, or in no orbital, as between the atoms. Most metals' empty p shells aren't projected on, so their neighbours' counts and shares take in part of that weight.", "The d shell of Pu is wide enough to take in part of the neighbours' states, so its weight in the filled states can be too high.", "The remaining notes are on the crystal's structure and ground state.", "A partly filled 5f shell has several states in r²SCAN, and a calculation can end in one that is up to 0.1 eV per atom above the lowest, with another gap and another ranking of the magnetic orders.", "r²SCAN puts the filled 5f levels of plutonium too high and the empty ones too low, so the real gap may be much wider than r²SCAN's.", "r²SCAN+rVV10 can choose the wrong magnetic order, or give one to a crystal that really has none."], "caution": "The crystal's structure or ground state is in some doubt; see the notes after the results.", "structure": {"cell": {"a": 8.825, "b": 3.96, "c": 9.051, "beta": 105.32}, "sites": [["K", "2e", 0.1919, 0.25, 0.2222], ["Fe", "2e", 0.0715, 0.25, 0.5872], ["Pu", "2e", 0.6649, 0.25, 0.1606], ["S", "2e", 0.1164, 0.25, 0.847], ["S", "2e", 0.5518, 0.25, 0.8448], ["S", "2e", 0.8015, 0.25, 0.4798]], "relaxed_in": "r²SCAN+rVV10", "starting_structure": "a calculated one from the Alexandria database"}, "values": {"filled_shells": {"K 3p": {"electrons_per_atom": 6.0, "centre_eV": -14.26, "lower_mark_eV": -14.4, "upper_mark_eV": -13.9}, "Fe 3d": {"electrons_per_atom": 6.4, "centre_eV": -3.49, "lower_mark_eV": -5.4, "upper_mark_eV": -0.9}, "Pu 6d": {"electrons_per_atom": 2.1, "centre_eV": null, "lower_mark_eV": null, "upper_mark_eV": -2.2}, "Pu 5f": {"electrons_per_atom": 5.3, "centre_eV": -0.96, "lower_mark_eV": -2.4, "upper_mark_eV": -0.3}, "S 3p": {"electrons_per_atom": 4.7, "centre_eV": -3.34, "lower_mark_eV": -5.1, "upper_mark_eV": -1.8}}, "shares_within_0.3_eV_of_the_valence_band_top_percent": {"Fe 3d": 47, "Pu 5f": 38, "S 3p": 9, "Pu 6d": 2, "the rest": 3}, "shares_within_0.3_eV_of_the_conduction_band_bottom_percent": {"Fe 3d": 62, "Pu 5f": 16, "S 3p": 8, "Pu 6d": 6, "the rest": 7}, "shares_of_the_highest_filled_state_percent": {"Fe 3d": 69, "Pu 5f": 14, "S 3p": 12, "Pu 6d": 1, "the rest": 4}, "shares_of_the_lowest_empty_state_percent": {"Fe 3d": 66, "Pu 6d": 13, "S 3p": 8, "Pu 5f": 4, "the rest": 9}}, "ground_state": {"method": "r²SCAN+rVV10", "program": "our DFT code", "energy_above_hull_meV_per_atom": 42, "magnetic_order": "antiferromagnetic", "kind_of_order_is_decided_in_this_method": false}, "notes_on_the_results": {"notes": ["Part of Pu 6d lies far down, among the s bands, which pull its lower mark down to −13.1 eV, and can pull its centre too, which comes out at −5.27 eV, so neither is given as a value.", "The highest energy at which K 3p holds most of the states is −14.09 eV, with no empty range between that and the next filled states.", "The remaining notes are on the crystal's structure and ground state.", "The ground state's moments on plutonium are the spins alone, without the orbital moments that spin–orbit coupling brings. The real moments on plutonium, and their order, may be quite different, or they may vanish.", "The magnetic order is undecided, since the lowest states are too close to rank with confidence."]}, "run_times": {"this_property": ["Our DFT code, r²SCAN+rVV10 single point with density of states (24 atoms, 108 k-points, 280-point k-mesh for the density of states, spin-polarised): 4.0 min on 16 vCPUs (Intel Xeon)."]}}